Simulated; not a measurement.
{"formula": "CaZrCl6", "space_group": "P-31c", "property": "spin–orbit splittings at the band edges", "method": {"name": "r²SCAN with spin–orbit coupling", "program": "dft", "known_error": "In our tests on 11 semiconductors with no atom heavier than tellurium, r²SCAN's split-off energies were typically 5% under the measured ones (in Carrier and Wei, arXiv:cond-mat/0403409), while its gaps are usually too narrow, and its spin splittings have had only one test against measurement (Sakano et al., arXiv:1205.3005)."}, "notes": ["The bands, and so the gap, were made self-consistent with spin–orbit coupling, with no atom moved.", "The crystal has an inversion, which with time reversal keeps every level twofold, so no band's spins are split.", "The remaining notes are on the crystal's structure and ground state.", "The gap of a halide in r²SCAN+rVV10 is typically 25 to 35% too narrow, by our tests."], "values": {"r²SCAN_gap_without_the_coupling_eV": 3.96, "r²SCAN_gap_with_the_coupling_eV": 3.93, "valence_top_at": "Γ", "conduction_bottom_at": "M", "valence_spin_splitting_meV": 0, "valence_spin_splitting_coefficient_α_eV_Å": 0, "conduction_spin_splitting_meV": 0, "conduction_spin_splitting_coefficient_α_eV_Å": 0}, "structure": {"cell": {"a": 6.397, "c": 11.93}, "sites": [["Ca", "2b", 0, 0, 0], ["Zr", "2c", "1/3", "2/3", 0.25], ["Cl", "12i", 0.0111, 0.3557, 0.1311]], "relaxed_in": "r²SCAN+rVV10", "starting_structure": "a calculated one, made by putting other elements into a structure from the Materials Project or the Crystallography Open Database and relaxing it with the learned potential PET-OMat"}, "ground_state": {"method": "r²SCAN+rVV10", "program": "dft", "energy_above_hull_meV_per_atom": 5, "magnetic_order": "none"}, "notes_on_the_results": {"notes": ["Without the coupling, neither edge is a threefold level that lies clear of the other bands, so no split-off energy is given."]}, "run_times": {"this_property": ["r²SCAN single point, 2 runs (16 atoms): 10 s (32 k-points) and 27 s (144 k-points) on 4 vCPUs (Intel Xeon).", "r²SCAN single point with band energies, 2 runs (16 atoms, 32 k-points): 10 s (bands at 39 k-points) and 10 s (bands at 34 k-points) on 16 vCPUs (Intel Xeon).", "r²SCAN single point with band energies (16 atoms, 32 k-points, bands at 23 k-points): 20 s on 4 vCPUs (Intel Xeon).", "r²SCAN+SOC single point with band energies (16 atoms, 32 k-points, with a search for the band edges over many further k-points): 15 s on 16 vCPUs (Intel Xeon).", "Together these used 13 vCPU-minutes."]}}